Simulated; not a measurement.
{"defect": "a regular Ga atom, as a place where a carrier may trap itself", "place": "5.4 Å into the amorphous InGaZnO₄ from interface 1, amorphous InGaZnO₄ under amorphous SiO₂", "stack": "amorphous SiO₂ on amorphous InGaZnO₄", "series": ["regular sites of one stack as traps, in a stack of amorphous SiO₂ on amorphous InGaZnO₄"], "model": "The clean cell has 245 atoms and is 11.0 × 11.0 Å in the plane. It repeats 14 Å of amorphous InGaZnO₄ and 12 Å of amorphous SiO₂, with no vacuum. The periodic stack has 14 Å of amorphous InGaZnO₄ and 12 Å of amorphous SiO₂, with two abrupt interfaces and no hydrogen. Both glasses were melted and quenched together, with walls to keep their cations from mixing, on the learned potential NEP89, and then annealed on the learned potential PET-MAD, while a restraint kept the layers from polarising along the normal. This one was chosen from 8 that r²SCAN relaxed, by their energies, gaps, built-in fields and odd coordinations. r²SCAN aged it by keeping whichever of 644 local disturbances lowered it, and relaxed its atoms and its period at a fixed area. The disorder of so small a cell leaves a built-in field of about 0.6 V/nm in the amorphous SiO₂, in r²SCAN. It is one model of many possible local structures.", "method": "Plane-wave PAW DFT in our DFT code, with waves that fade out about a cutoff of 510 eV and end at 561, the one k-point (¼, ¼, ¼) and 0.01 eV of Gaussian smearing. The meta-GGA r²SCAN and the screened hybrid HSE06 each relaxed all the atoms, at a fixed lattice. The learned potential PET-MAD, which knows no charge, relaxed 40 starts near this site and proposed 8 forms. Rough neutral single points, and then the relaxed states' orbitals, suggested which charges could be stable with the Fermi level between about -0.3 and 2.9 eV on HSE06's scale below. No charge past ±4 was tried, nor past ±2 in a cell that differs from the clean one only by an O atom or an added H. r²SCAN relaxed the likeliest forms, and some that were built by rule, with the charge 0 or −1. In each charge that it held, it also relaxed any new form among the lowest two that another learned potential found from those forms and 32 or more distortions. That search had two rounds, whose starts and forms are counted together, repeats included. The second had more and other distortions, and handed up to twice as many forms to r²SCAN. HSE06 relaxed the lowest of them and further starts, with the charge 0 or −1. Each charge's lowest state was then solved again, in every functional, with a free spin and a search for lower electronic states. A charge counts only if it stays at the defect. Its periodic images are removed by this study's own solution of Komsa and Pasquarello's model, with a Gaussian charge and a fitted dipole between layers of calculated permittivity, lined up at the far atoms. As a check, HSE06 relaxed each state again in a cell of twice the area, without that search. A layer's band edges are calculated apart, in the same functional on a k-mesh, and lined up by the potential at its inner atoms. They are the bulk material's, and lack a thin layer's confinement, though a monolayer's are those of the lone sheet. A crystal's have r²SCAN's shift from spin–orbit coupling, which nothing else has, and a glass's lie in the tails of its bands. No energy has vibrations or temperature.", "known_errors": "Against 10 measured levels of dangling bonds at Si and SiC under SiO₂, HSE06 was 0.58 eV off on average (28% of the gap). That failed our check, as it did no better between like cases than predicting no change. On Si its +1/0 levels were on average 0.31 eV too low (28%), and its 0/−1 levels 0.13 eV too high (12%). On SiC those of a C adatom over a second-layer C, which may not be the measured centre, were 2.01 eV too high (62%). Against 46 measured levels of main-group defects in bulk crystals, placed in the middle of such stacks' channels, HSE06 gave a value for 43, and was 0.13 eV off on average (7% of the gap). That missed our marks, but beat predicting no change between like cases. Against 24 measured levels of transition metals placed likewise, HSE06 was 0.18 eV off on average (13% of the gap). That passed our check. Against 9 measured levels in insulators, which are less surely assigned, HSE06 gave a value for 7, and was 0.54 eV off on average (8% of the insulator's calculated gap), mostly too low. That missed our marks, but beat predicting no change between like cases. Against 36 measured valence offsets at insulators, HSE06 was 0.73 eV off on average (36% of their size), mostly too low. That missed our marks, but beat predicting no change between like cases. HSE06's isotropic hyperfine couplings were a median of 22% from 9 measured ones. That missed our marks, but beat predicting no change between like cases. This stack's HSE06 barrier for holes from amorphous InGaZnO₄ into amorphous SiO₂, as a mean over its interfaces, is 0.81 eV (51%) under one laboratory's measurement. A 4×4 k-mesh moved r²SCAN's formation energies of seven defects by up to 0.03 eV (about 1%) in a stack on Si that is 12 Å wide, and a Si vacancy's by 0.18 eV (about 5%) in one of 11 Å. The search for forms had one round unless the method says two, and it can miss a lower one, above all in a glass. After one round, a harder search put some charge over 0.1 eV lower in r²SCAN in 18 of 70 random defects, by 0.55 eV on average (19% of those formation energies) and up to 1.3. After two, a third round did so in 8 of 50 others, by 0.47 eV on average (23% of those formation energies) and up to 1.0. A state with fewer than two unpaired electrons had our DFT code's light search for lower electronic states, and its standard one lowered none of 180 such states. In 139 defects, VASP's r²SCAN levels on the same structures differed by 0.02 eV on average (0.8% of the first layer's HSE06 gap).", "notes": ["The clean stack has this site as it stands, so the formation energies are only those of charging or reshaping it.", "None of the other charges that were tried gave HSE06 a deep level in that range. This cell can't show a shallow level."], "conventions": "Edges, levels and orbitals count from each functional's own valence edge of amorphous InGaZnO₄, where that layer comes nearest to the defect. A formation energy has the Fermi level there. Atoms keep their numbers in the clean stack. The near atoms' places count from the defect's centre, with z across the layers. Each is at its periodic image nearest that, so a bond may cross the cell's edge. An IAO charge is an atom's charge in our DFT code's intrinsic atomic orbitals.", "the_site_in_the_clean_stack_in_HSE06": {"atoms": [{"atom": "Ga20", "bonds_angstrom": ["O 1.814", "O 1.869", "O 1.904", "O 1.934"], "bond_angles_degrees": [87.6, 94.2, 103.3, 103.6, 109.6, 144.0], "iao_charge": 1.06}]}, "band_edges_eV": {"HSE06": {"amorphous InGaZnO₄": {"valence": 0.0, "conduction": 2.62}, "amorphous SiO₂": {"valence": -0.36, "conduction": 7.11}}, "HISS": {"amorphous InGaZnO₄": {"valence": 0.0, "conduction": 3.55}, "amorphous SiO₂": {"valence": -0.48, "conduction": 8.06}}, "TASK": {"amorphous InGaZnO₄": {"valence": 0.0, "conduction": 2.47}, "amorphous SiO₂": {"valence": -0.55, "conduction": 7.95}}, "r²SCAN": {"amorphous InGaZnO₄": {"valence": 0.0, "conduction": 1.51}, "amorphous SiO₂": {"valence": -0.36, "conduction": 6.0}}}, "lowest held charges as the Fermi level rises through the gap of amorphous InGaZnO₄": {"HSE06": ["0"], "HISS": ["0"], "TASK": ["0"], "r²SCAN": ["0"]}, "charge_states": [{"charge": "0", "formation_energy_eV": {"HSE06": 0.0, "HISS": 0.0, "r²SCAN": 0.0}, "in_HSE06": {"net_spin_moment_mu_B": 0, "atoms": [{"atom": "Ga20", "bonds_angstrom": {"O234": 1.814, "O73": 1.869, "O100": 1.904, "O226": 1.934}, "bond_angles_degrees": [87.6, 94.2, 103.3, 103.6, 109.6, 144.0], "iao_charge": 1.06, "iao_charge_in_the_clean_stack": 1.06}], "largest_move_of_a_host_atom_angstrom": {"within 5 Å": 0.0, "beyond": 0.0}, "included_correction_for_periodic_images_eV": 0.0, "near_atoms_angstrom": {"Ga20": [0.0, 0.0, 0.0], "O234": [0.35, -1.76, -0.29], "O73": [-1.83, 0.24, 0.28], "O100": [1.6, 0.87, -0.56], "O226": [0.72, 0.0, 1.79], "O242": [-0.53, 0.54, -2.21], "Zn49": [2.43, 1.07, 1.36], "Ga2": [0.76, 1.96, -2.17], "Ga4": [2.11, -2.04, -0.82], "In26": [0.77, -1.9, 2.55], "Ga19": [-2.61, 1.66, 1.2], "Zn41": [-0.02, 1.26, 3.07], "Zn58": [-3.03, -1.36, -0.12], "Zn46": [-2.52, 0.64, -2.13], "O74": [1.86, -1.14, -2.56], "Ga10": [0.16, -0.82, -3.29], "O178": [1.11, 2.54, 2.11]}}, "change of HSE06's formation energy in a cell of twice the area, eV": 0.0}], "charges_tried_and_not_held": {"HSE06": {"−1": "an electron lay in the stack's own empty states, wholly or in part"}, "r²SCAN": {"−1": "an electron lay in the stack's own empty states, wholly or in part"}}, "run_times": ["r²SCAN relaxation in our DFT code (245 atoms): 102 s on 16 vCPUs (AMD EPYC).", "search of the defect's forms with the learned potential PET-MAD, 2 runs (245 atoms): 149 to 224 s each on 16 vCPUs (AMD EPYC).", "r²SCAN single point with a search for lower states in our DFT code (245 atoms): 126 s on 16 vCPUs (AMD EPYC).", "r²SCAN rough single points on the proposed forms in our DFT code (245 atoms): 137 s on 16 vCPUs (AMD EPYC 9755).", "r²SCAN relaxation in our DFT code, 2 runs (245 atoms): 10 to 15 s each on one H100.", "relaxations with a learned potential, and not DFT, 2 runs (245 atoms): 7 to 17 s each on one shared H100.", "r²SCAN single point with a search for lower states in our DFT code (245 atoms): 12 s on one H100.", "HSE06 relaxation in our DFT code (245 atoms): 22 s on one H200.", "HSE06 single point with a search for lower states in our DFT code (245 atoms): 39 s on one H200.", "HSE06 relaxation in our DFT code, 4 runs (245 to 490 atoms): 15 to 32 s each on one H100.", "HSE06 single point with a search for lower states in our DFT code (245 atoms): 36 s on one H100.", "HISS single point with a search for lower states in our DFT code (245 atoms): 52 s on one H100.", "HISS single point with a search for lower states in our DFT code (245 atoms): 61 s on one H200.", "TASK single point with a search for lower states in our DFT code (245 atoms): 12 s on one H100.", "TASK single point with a search for lower states in our DFT code (245 atoms): 119 s on 16 vCPUs (AMD EPYC)."]}